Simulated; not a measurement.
{"property": "capture of carriers at a defect's level", "host": "zinc-blende GaAs", "formula": "GaAs", "space_group": "F-43m", "defect": "B on a site of Ga next to a vacancy of Ga", "symbol": "B_Ga–v_Ga", "level": "(0/-1)", "series": ["Capture at the levels of B_Ga–v_Ga in zinc-blende GaAs", "Capture at the (0/-1) level of B_Ga in zinc-blende GaAs, alone and with a neighbouring defect", "Capture at the (0/-1) level of v_Ga in zinc-blende GaAs, alone and with a neighbouring defect"], "method": "Every value is calculated by DFT, and not measured, in our plane-wave PAW DFT code. Each is under its method's name: the screened hybrid HSE06; DD-r²SCAN, which is r²SCAN with a share of 1/ε∞ = 0.086 of unscreened exact exchange; the middle-range hybrid HISS; or plain r²SCAN, whose gap is too narrow. The cell has 216 sites, on r²SCAN's lattice, with one mean-value k-point and smooth cutoffs centred on 300 eV (HSE06 and HISS) and 360 eV (DD-r²SCAN and r²SCAN). The defect's runs and the band edges take large frozen cores for As. Each charge's start came from a search of many sites, shapes and spins in r²SCAN and HSE06, on an earlier build. HSE06 relaxed those starts. To find two states that a downhill path joins, one charge's structure is then given the other charge and relaxed. Each method relaxed both states at those spins, and followed each along the line through the minima, with closed shells kept unpolarised. Lower electronic states were searched for at both minima's structures, and not at the other points. The points take a looser SCF tolerance than the default, which moved a test's energy by under 0.2 meV. Where the carrier leaves its orbital on the defect, the difference of the two curves is extended as a straight line. Levels have Kumagai and Oba's correction (Phys. Rev. B 89, 195205), and count from that method's own band edges. The ions beyond the cell are added, as a second vibration that a point charge displaces, to the relaxation energies, Huang–Rhys factors, light, barriers and cross-sections. Cross-sections follow Alkauskas, Yan and Van de Walle (Phys. Rev. B 90, 075202), on each method's anharmonic curves. All take HSE06's electron–phonon coupling with the bands within 26 meV of the edge, uncorrected for the cell's charge, and a point charge's Sommerfeld factor at HSE06's harmonic mean mass. That analysis is by our own code. There is no spin–orbit coupling, dispersion term, vibrational entropy or narrowing of the gap by vibrations.", "lab_check": {"result": "This kind missed most of the marks that were set before it was compared with measurements. Only its levels passed. The figures are HSE06's, mostly for Si, Ge and GaN, and no gate oxide or silicon nitride was checked.", "levels": "Passed in HSE06 and DD-r²SCAN, and missed in the other two. 55 of 57 were found, and missed by 0.13 eV on average (10% of the gap), and by up to 0.67. DD-r²SCAN's missed by 0.13, HISS's by 0.18 and r²SCAN's by 0.28. Differences within a host missed by 0.14 eV, which is 90% of their mean size, though those over 0.2 eV had the right sign in 93% of pairs. The only three in oxides (Ga₂O₃ and ZnO) were all about 0.4 eV too shallow (34 to 71% of their depth). HSE06's gaps of GaN and AlN are 8% too narrow, and the other hybrids' 5 to 16% too wide. Oxides' gaps may be further off.", "relaxation_energies": "Missed. 20 were too large by 0.17 eV on average (53% of the measured mean), as an offset and not a factor, and the other hybrids' were larger still. In GaN about 0.07 eV of that comes from how the measured ones are defined. Changes within a host were good to 28%, and those over 0.1 eV had the right sign in 96% of pairs. Ten phonon energies were 37% too low, largely as they leave out the ions beyond the cell.", "light": "Missed. All 16 energies were too low, by 0.45 eV on average (17%; DD-r²SCAN's missed by 12% and HISS's by 11%) and by up to 1.3 in ZnO, though changes over 0.2 eV within a host all had the right sign. Ten widths in GaN were within 11% on average, but their order was unreliable.", "cross_sections": "Missed badly. 30 of 44 got a value. The 16 that release under three times their relaxation energy were off by a median factor of 10, and by up to 10⁵. The other 14 were off by a median factor of about 6,000, and by up to 10¹⁰ or more, nearly all too low, as were all 7 at attractive centres.", "barriers": "Missed. The cross-sections' own had a value for only 11, which missed by 0.02 eV on average, or as much as their size. Of the 16 classical barriers on the curves, 8 were under 0.1 eV, and the rest were 0.12 to 2.3 eV. So a high barrier or a small cross-section here doesn't show that the real capture is slow."}, "known_error": "A random sample, of 69 levels of 25 defects, was repeated in HSE06 in a cell about twice as large, at one k-point. In gaps over 2 eV the levels moved by 0.3% of the gap on average, the relaxation energies by 1.5% of their mean and the barriers by 5% of theirs. In narrower gaps those were 1.3%, 7% and 27%, the last mostly in a few cases. Cross-sections typically moved under twofold, but at worst by over 10⁵ (in Ge). By the later, fuller set of those repeats, about one in nine distances between the minima, and one in seven Huang–Rhys factors, moved by 10% or more. Searching 26 crossings in all coordinates changed their barriers by about 20% of their mean, and lowered 5 by over 0.1 eV. In a small cell, VASP's HSE06 repeated 172 sums of the two relaxation energies to 0.3% of their mean in the wider gaps, and to 0.5% in the narrower. In one more it ended in another electronic state, and was 55% higher. A barrier that rests on an extended curve is rough. Searching 61 defects again, with three times the random moves, found a lower state at 7 of their 183 stable charges (4%).", "definitions": "Q is the mass-weighted distance along the straight line from the higher charge's minimum (x = 0) to the lower's (x = 1). A charge's relaxation energy is its energy at the other's structure above its own minimum. Its phonon energy is from the cell's curvature along Q about that minimum, and its Huang–Rhys factor counts the phonons in its relaxation. A barrier on the curves is the least classical energy at which the two states meet, with the carrier at its band's edge. Tunnelling or a crossing off the line can make a real activation energy far lower, and a repulsive centre's field adds to it. Marcus's is (released − λ)²/4λ, for the mean relaxation energy λ, where the two are within twofold. A capture is inverted if it releases more than the final charge's relaxation energy. Light's energies are vertical ones, between the level and that band's edge. They're given where they lie in the gap and both charges keep the carrier on the defect, and don't show that it glows. A width is at half height, for a Gaussian. It takes one vibration along the line for all those in the cell, and so is narrower than they would give wherever soft and stiff ones both take part. A cross-section is for direct capture by many phonons alone, into one final structure, and is the coefficient over √(3kT/m), with the density-of-states mass. It leaves out capture through excited or hydrogen-like states, other vibrations, Auger capture and light, so a real one can be far larger. The carrier is taken to be in its band, though many oxides trap holes by themselves. A host's atom between the sites, with an empty site beside it, has sometimes just swung aside by about 1 Å, with its bonds whole. A small v is a vacancy.", "notes_with_values_in_HSE06_unless_they_name_another_method": ["Some of these results are doubtful; see the notes after them."], "band_gap_eV": {"HSE06": 1.35, "DD-r²SCAN": 1.35, "HISS": 1.72, "r²SCAN": 0.96}, "level_above_valence_band_eV": {"HSE06": 0.18, "DD-r²SCAN": 0.2, "HISS": 0.38, "r²SCAN": 0.0}, "distance_between_the_minima_u½Å": {"HSE06": 3.76, "DD-r²SCAN": 3.85, "HISS": 4.55, "r²SCAN": 3.53}, "longest_move_of_an_atom_Å": {"HSE06": 0.27, "DD-r²SCAN": 0.29, "HISS": 0.31, "r²SCAN": 0.26}, "part_of_each_relaxation_energy_from_ions_beyond_the_cell_eV": 0.01, "states": [{"charge": 0, "net_spin_μB": 3, "structure_in_HSE06": "One B lies on a 4-fold site of Ga, with 4 As at 2.12 to 2.16 Å. A 4-fold site of Ga is empty, 4.06 Å from the B.", "relaxation_is_a_rough_one_from_an_extended_curve_in": "r²SCAN", "relaxation_energy_eV": {"HSE06": 0.19, "DD-r²SCAN": 0.19, "HISS": 0.23, "r²SCAN": 0.17}, "phonon_energy_meV": {"HSE06": 11, "DD-r²SCAN": 11, "HISS": 10, "r²SCAN": 10}, "Huang_Rhys_factor": {"HSE06": 17.0, "DD-r²SCAN": 16.0, "HISS": 23.0, "r²SCAN": 15.0}}, {"charge": -1, "net_spin_μB": 2, "structure_in_HSE06": "One B lies on a 4-fold site of Ga, with 4 As at 2.12 to 2.16 Å. A 4-fold site of Ga is empty, 4.05 Å from the B.", "relaxation_energy_eV": {"HSE06": 0.29, "DD-r²SCAN": 0.26, "HISS": 0.38, "r²SCAN": 0.24}, "phonon_energy_meV": {"HSE06": 13, "DD-r²SCAN": 13, "HISS": 13, "r²SCAN": 13}, "Huang_Rhys_factor": {"HSE06": 22.0, "DD-r²SCAN": 20.0, "HISS": 29.0, "r²SCAN": 18.0}}], "electron_capture": {"reaction": "B_Ga–v_Ga(0) + e⁻ → B_Ga–v_Ga(-1)", "centre": "neutral", "energy_released_eV": {"HSE06": 1.17, "DD-r²SCAN": 1.14, "HISS": 1.33, "r²SCAN": 0.96}, "barrier_rests_on_an_extended_curve_in": "HSE06, DD-r²SCAN, HISS and r²SCAN", "barrier_on_the_curves_eV": {"HSE06": 0.61, "DD-r²SCAN": 0.59, "HISS": 0.63, "r²SCAN": 0.78}, "Marcus's_barrier_eV": {"HSE06": 0.9, "DD-r²SCAN": 0.93, "HISS": 0.86, "r²SCAN": 0.71}, "emitted_light_eV": {"HSE06": 0.88, "DD-r²SCAN": 0.88, "HISS": 0.95, "r²SCAN": 0.72}, "its_width_at_0_K_eV": {"HSE06": 0.16, "HISS": 0.16, "r²SCAN": 0.12}, "absorbed_light_that_frees_the_carrier_eV": {"DD-r²SCAN": 1.33, "HISS": 1.57}, "doubts_on_the_cross_section": "In HSE06 the capture releases over three times its relaxation energy, where one vibration gives far too little, and other routes usually take over.", "direct_multiphonon_cross_section_at_300_K_cm²": {"HSE06": "under 1e-24", "DD-r²SCAN": 1.5e-24, "r²SCAN": "under 1e-24"}, "in_HSE06": {"coupling_eV_per_u½Å": 0.0031, "coupling_taken_at": "B_Ga–v_Ga(0)", "Sommerfeld_factor_at_300_K": 1.0}}, "hole_capture": {"reaction": "B_Ga–v_Ga(-1) + h⁺ → B_Ga–v_Ga(0)", "centre": "attractive", "energy_released_eV": {"HSE06": 0.18, "DD-r²SCAN": 0.2, "HISS": 0.38, "r²SCAN": 0.0}, "barrier_rests_on_an_extended_curve_in": "DD-r²SCAN, HISS and r²SCAN", "barrier_on_the_curves_eV": {"HSE06": 0.0, "DD-r²SCAN": 0.0, "HISS": 0.04, "r²SCAN": 0.05}, "Marcus's_barrier_eV": {"HSE06": 0.0, "DD-r²SCAN": 0.0, "HISS": 0.0, "r²SCAN": 0.05}, "emitted_light_eV": {"HISS": 0.15}, "its_width_at_0_K_eV": {"HISS": 0.11}, "absorbed_light_that_frees_the_carrier_eV": {"HSE06": 0.47, "DD-r²SCAN": 0.47, "HISS": 0.76, "r²SCAN": 0.24}, "doubts_on_the_cross_section": "A value over 7.3e-14 cm² passes what s-wave scattering allows at 300 K, so it only shows that the capture is very fast.", "direct_multiphonon_cross_section_at_300_K_cm²": {"HSE06": 4.9e-13, "DD-r²SCAN": 6.3e-13, "r²SCAN": 2e-14}, "its_range_among_the_hybrids_in_decades": 0.1, "in_HSE06": {"coupling_eV_per_u½Å": 0.023, "coupling_taken_at": "B_Ga–v_Ga(0)", "Sommerfeld_factor_at_300_K": 4.5, "coefficient_at_300_K_cm³_per_s": 7.5e-06, "cross_section_cm²": {"150 K": 1.3e-12, "450 K": 2.7e-13}, "its_activation_energy_near_300_K_eV": -0.04}}, "agreement_between_methods": {"the_level_lies": {"in the gap's lower half": "HSE06, DD-r²SCAN and HISS", "outside the gap": "r²SCAN"}, "the_lower_barrier_on_the_curves_is": {"the hole's": "HSE06, DD-r²SCAN, HISS and r²SCAN"}, "the_electron's_capture_is": {"inverted": "HSE06, DD-r²SCAN, HISS and r²SCAN"}, "the_hole's_capture_is": {"not inverted": "HSE06 and r²SCAN", "inverted": "DD-r²SCAN and HISS"}, "range_of_λ_among_the_hybrids_as_percent_of_its_mean": 32}, "atoms_in_HSE06": {"orbital_that_takes_the_carrier": "By Löwdin's projections at x = 0.5 and one k-point, which can make like atoms differ, it has 40% on As7 (mostly p), 6% on As1 (mostly p) and 5% on As5 (mostly p), and 12% on the half of the atoms that is furthest from the defect.", "bonds_and_near_distances_that_change_most_Å_from_0_to_-1": ["As1–As7 4.335 → 4.024", "As7–As6 3.754 → 3.580", "As7–As5 3.750 → 3.578", "Ga2–As11 2.447 → 2.479", "Ga1–As10 2.447 → 2.480", "Ga3–As12 2.448 → 2.480", "Ga3–As13 2.448 → 2.480", "Ga1–As8 2.454 → 2.483", "Ga2–As9 2.454 → 2.483"], "shortest_distances_between_a_vacancy's_neighbours_Å": ["As–As 3.61 → 3.62 (4.01 in the perfect crystal)", "As–As 3.75 → 3.58 (4.01 in the perfect crystal)", "As–As 3.75 → 3.58 (4.01 in the perfect crystal)", "As–As 3.90 → 3.79 (4.01 in the perfect crystal)", "As–As 3.90 → 3.80 (4.01 in the perfect crystal)", "As–As 4.34 → 4.02 (4.01 in the perfect crystal)"], "columns": "atom | place at x = 0, in Å from the defect's middle | move to x = 1, in Å | moments at x = 0 and 1, in μB | Bader charges likewise", "nearest_atoms": ["B1 | 1.43 -1.43 0.00 | -0.01 0.01 0.00 | 0.02 0.02 | 0.23 0.23", "As1 | 0.22 -0.22 -1.25 | -0.06 0.05 0.09 | 0.54 0.42 | -0.43 -0.43", "As2 | 0.16 -2.65 1.25 | 0.00 0.00 0.01 | 0.01 0.00 | -0.64 -0.65", "As3 | 2.65 -0.16 1.25 | 0.00 0.00 0.01 | 0.01 0.00 | -0.64 -0.65", "As4 | 2.67 -2.67 -1.26 | -0.01 0.01 0.00 | 0.04 0.03 | -0.63 -0.64", "As5 | -2.72 0.17 1.27 | 0.03 -0.03 0.02 | 0.34 0.33 | -0.62 -0.60", "As6 | -0.17 2.73 1.27 | 0.03 -0.02 0.03 | 0.34 0.33 | -0.62 -0.60", "As7 | -2.84 2.84 -1.36 | 0.17 -0.16 0.14 | 0.52 0.03 | -0.58 -0.66", "Ga1 | -1.42 4.25 -2.80 | -0.12 -0.05 0.04 | 0.03 0.01 | 0.80 0.77", "Ga2 | -4.25 1.42 -2.80 | 0.05 0.12 0.04 | 0.03 0.01 | 0.80 0.77", "Ga3 | -4.27 4.27 0.03 | 0.07 -0.07 -0.13 | 0.03 0.00 | 0.80 0.78", "As8 | -0.01 2.80 -4.19 | -0.03 0.02 0.02 | 0.00 0.00 | -0.81 -0.81", "As9 | -2.80 0.01 -4.19 | -0.02 0.03 0.02 | 0.00 0.00 | -0.81 -0.81", "As10 | -0.01 5.69 -1.41 | -0.03 -0.03 -0.02 | 0.00 0.00 | -0.81 -0.82", "As11 | -5.69 0.01 -1.41 | 0.03 0.03 -0.02 | 0.00 0.00 | -0.81 -0.82", "As12 | -5.69 2.85 1.43 | 0.03 0.01 -0.04 | 0.00 0.00 | -0.81 -0.82", "As13 | -2.85 5.69 1.43 | -0.02 -0.03 -0.04 | 0.00 0.00 | -0.81 -0.82"]}, "curves_in_HSE06": {"columns": "x | Q in u½Å | the cell's energy in eV above its own minimum, of B_Ga–v_Ga(0) | of B_Ga–v_Ga(-1). Brackets mark a point that the curve leaves out, as one charge's electrons are changing their state there or before it, and a dash one that wasn't obtained.", "points": ["-3.29 | -12.38 | 2.573 | –", "-2.42 | -9.12 | 1.395 | –", "-1.63 | -6.14 | 0.616 | –", "-0.87 | -3.26 | 0.164 | (0.420)", "0.00 | 0.00 | 0.000 | 0.273", "0.25 | 0.94 | 0.012 | 0.154", "0.50 | 1.88 | 0.046 | 0.069", "0.75 | 2.82 | 0.100 | 0.017", "1.00 | 3.76 | 0.175 | 0.000", "1.71 | 6.44 | (0.358) | 0.140", "2.47 | 9.31 | – | 0.597", "3.27 | 12.30 | – | 1.380", "4.17 | 15.68 | – | 2.536"]}, "host_crystal": {"primitive_cell_Å": ["2.8340 -2.8341 0.0000", "-2.8340 0.0000 -2.8340", "2.8340 2.8341 0.0000"], "supercell_matrix": [[3, 6, 3], [3, 0, 3], [3, 0, -3]], "nearest_image_Å": 17, "means_over_directions_in_r²SCAN": {"optical_permittivity": 11.67, "static_permittivity": 13.6, "mean_longitudinal_optical_phonon_meV": 36}, "masses_of_one_band_and_valley_in_HSE06": {"electron": {"density_of_states": 0.061, "harmonic_mean": 0.061}, "hole": {"density_of_states": 0.58, "harmonic_mean": 0.13}}}, "notes_on_the_results": {"notes_with_values_in_HSE06_unless_they_name_another_method": ["In the search for starts B_Ga–v_Ga(0) had another spin within 0.1 eV, so its spin is undecided.", "In DD-r²SCAN the carrier changes its orbital on the defect between the minima. The curves keep to one orbital, so barriers beyond that change are less sure.", "In HISS an atom ended over 0.25 Å from its start, so the values are for another structure than HSE06's.", "In r²SCAN the level lies outside the gap, so one of the two charges would give up its carrier to a band.", "In this host bonds that should be equal can come out slightly unequal. "]}, "run_times": ["HSE06 relaxation and search for lower electronic states in our DFT code, 3 runs (215 atoms): 44 to 73 s each on one H100.", "HSE06 in our DFT code: both charges' relaxations, the points of both curves, and the searches for lower electronic states (215 atoms): 362 s on one H100.", "HSE06 relaxation of the perfect supercell, and band edges in the primitive cell, in our DFT code (216 atoms): 13 s on one H200.", "HSE06 electron–phonon couplings with the band edges in our DFT code (215 atoms): 226 s on one H100.", "DD-r²SCAN in our DFT code: both charges' relaxations, the points of both curves, and the searches for lower electronic states (215 atoms): 549 s on one H100.", "DD-r²SCAN relaxation of the perfect supercell, and band edges in the primitive cell, in our DFT code (216 atoms): 17 s on one H100.", "HISS in our DFT code: both charges' relaxations, the points of both curves, and the searches for lower electronic states (215 atoms): 491 s on one H100.", "HISS relaxation of the perfect supercell, and band edges in the primitive cell, in our DFT code (216 atoms): 24 s on one H100.", "r²SCAN in our DFT code: both charges' relaxations, the points of both curves, and the searches for lower electronic states (215 atoms): 3,032 s on 32 vCPUs (Intel Xeon 6975P-C).", "r²SCAN relaxation of the perfect supercell, and band edges in the primitive cell, in our DFT code (216 atoms): 34 s on 32 vCPUs (AMD EPYC)."]}